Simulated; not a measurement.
{"formula": "Y4As2TeSe", "space_group": "P2/m", "property": "surface energy and work function", "of": {"face": "(1 1 1)", "termination": "Y4As2TeSe, with Y4As2TeSe at 2.94 Å beneath it as cut"}, "method": {"name": "r²SCAN+rVV10 on a slab", "program": "dft", "known_error": "In our r²SCAN tests, work functions were 0.2 eV too low on average and up to 0.7 (37 faces of 16 crystals), and five elements' mean surface energies within 21% of measurement; compounds' are untested."}, "notes": ["The surface stress is rough: in our test on one face of a metal, it went from 0.8 to 1.9 N/m with the mesh and the thickness.", "The cut breaks 5.8 Y–As (2.82 to 2.88 Å), 2.9 Y–Se (3.00 Å) and 2.9 Y–Te (3.07 Å) bonds per nm², for the two new faces together.", "The slab is bare and stoichiometric. A learned potential (PET-OMat) chose its cut and starting positions, from which r²SCAN+rVV10 relaxed it. A reconstruction may have been missed, and no other thickness was tried.", "The values leave out spin–orbit coupling."], "values": {"surface_energy_J_per_m2": 0.77, "work_function_eV": 2.96, "tensile_surface_stress_averaged_over_directions_N_per_m": 1.4, "outer_atoms_move_out_from_slab_middle_A": {"Y": {"least": -0.28, "greatest": -0.11}, "As": 0.08, "Te": 0.34, "Se": 0.01}}, "structure": {"cell": {"a": 7.169, "b": 4.135, "c": 7.264, "beta": 109.18}, "sites": [["Y", "2m", 0.2659, 0, 0.7757], ["Y", "2n", 0.2503, 0.5, 0.2302], ["As", "1a", 0, 0, 0], ["As", "1e", 0.5, 0.5, 0], ["Te", "1f", 0, 0.5, 0.5], ["Se", "1g", 0.5, 0, 0.5]], "relaxed_in": "r²SCAN+rVV10", "starting_structure": "a calculated one from the Alexandria database", "slab": {"atoms": 32, "thickness_A": 11.8, "surface_cell": {"a": 8.28, "b": 8.36, "gamma": 90.0}}}, "ground_state": {"method": "r²SCAN+rVV10", "program": "dft", "energy_above_hull_meV_per_atom": 23, "magnetic_order": "none"}, "run_times": {"this_property": ["The learned potential PET-OMat, first guess at the structure, which DFT may not use (8 atoms): 8 s on 4 vCPUs (Intel Xeon).", "The learned potential PET-OMat, screening and relaxations of candidate slabs, 3 runs (at most 112 atoms): from 40 s (1 face) to 2.5 min (13 faces) on 16 vCPUs, summing to 4.2 min.", "r²SCAN+rVV10 relaxation in a fixed cell, 3 runs (cell with vacuum): from 27 s (24 atoms, 45 k-points, 5 steps) to 54 s (32 atoms, 30 k-points, 4 steps) on 16 vCPUs (AMD EPYC), summing to 2.0 min.", "r²SCAN+rVV10 single point, 6 runs: from 24 s (8 atoms, 1,127 k-points) to 1.8 min (32 atoms, 49 k-points, cell with vacuum) on 16 vCPUs, summing to 4.9 min.", "Together these used 3.0 vCPU-hours.", "These runs were for 3 cuts of its faces together."]}}